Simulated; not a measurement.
{"material": "amorphous Zn₇₀Ga₁₆Sn₁₄ oxide", "family": "amorphous oxide semiconductors", "design": {"base": "Zn", "second": "Sn", "second_percent": 14, "third": "Ga", "third_percent": 16, "fourth": null, "fourth_percent": 0}, "nominal_atomic_percent": {"Ga": 7.21, "O": 54.95, "Sn": 6.31, "Zn": 31.53}, "method": "One cell of this glass, which learned potentials quenched from the melt and DFT then relaxed. One cell's values scatter about the glass's. Springs kept the hot anions from pairing. So fast a quench leaves more disorder than a real glass has, and the composition may really crystallise or unmix. VASP then calculated the cells in r²SCAN+rVV10 at one k-point, without spin. A cell counts as relaxed if no force is over 0.15 eV/Å. A learned potential proposes how the ions follow a strain or a field, and directions in which it slides are pinned. That can leave one cell's modulus a fifth too high. The moduli are Voigt's averages, an upper bound. Neighbours are counted within 1.32 times the cation's usual distance to its three nearest anions, and their means are over the cations. The mean bond length averages each kind of bond's median. The formation energy is from the elements' crystals and molecules, whose runs had their own cutoff and k-meshes, with no correction. The electrons' responses are plain r²SCAN's. The spectrum is of independent electrons on a finer mesh, with the empty bands raised by HSE06's shift. Tauc's line is fitted where α is 30,000 to 200,000 per cm, and no gap is given where it ends well below the cells' lowest transitions. The index is at 633 nm, from ε∞ in a finite field, with that spectrum's dispersion.", "check_against_measurements": {"summary": "Against measurements on dense films and bulk glasses of oxides and oxynitrides, this method's mean error, and its root-mean-square error in a change, were: density 1% low and 5% (45 cases); Young's modulus 18% low and 21% (29 cases); index 1% high and 3% (34 cases); dielectric constant κ 3% low and 37% (76 cases); Tauc gap 13% low and 23% (31 cases, and 1 with no value). Over amorphous materials of all sorts, they were 1% high and 2% for 50 bond lengths, and 1% high and 13% for 53 coordination numbers. No formation energy or thermal conductivity was compared.", "properties": {"density": {"bar": "met", "least_change_taken_as_resolved": "12%"}, "Young's modulus": {"bar": "missed, with an error in a change of 21% (23% among films), against a bar of 11% and 64% for predicting no change", "least_change_taken_as_resolved": "26%"}, "refractive index": {"bar": "missed, with an error in a change of 4.1% among films, against a bar of 3.5% and 19% for predicting no change", "least_change_taken_as_resolved": "7%"}, "dielectric constant κ": {"bar": "missed, with an error in a change of 37% (45% among films), against a bar of 15% and 90% for predicting no change", "least_change_taken_as_resolved": "57%"}, "mean bond length": {"bar": "missed, with an error in a change of 2.7% among films, against a bar of 2% and 22% for predicting no change", "least_change_taken_as_resolved": "4%"}, "mean coordination number": {"bar": "missed, with an error in a change of 13% (15% among films), against a bar of 10% and 69% for predicting no change", "least_change_taken_as_resolved": "17%"}}}, "atoms_in_the_cell": {"Ga": 8, "O": 56, "Sn": 6, "Zn": 32}, "density_g_per_cm3": 5.61, "youngs_modulus_gpa": 96.502, "mean_coordination": 4.435, "mean_bond_length_angstrom": 1.978, "formation_energy_ev_per_atom": -1.665, "bulk_modulus_gpa": 92.386, "shear_modulus_gpa": 36.391, "failures": [], "structure_from_the_learned_potential": {"cubic_cell_side_angstrom": 10.824, "positions_angstrom": {"Ga": [[1.601, 0.242, 6.29], [9.541, 4.424, 5.74], [3.794, 5.985, 0.606], [9.602, 4.962, 2.572], [6.64, 9.007, 9.936], [8.675, 6.82, 0.171], [3.929, 0.259, 9.456], [3.923, 8.655, 2.326]], "O": [[6.241, 6.353, 7.394], [3.191, 7.809, 8.128], [0.753, 1.851, 10.412], [0.1, 8.301, 3.507], [7.111, 10.098, 0.471], [7.786, 4.006, 3.141], [2.435, 10.244, 10.235], [2.769, 4.458, 3.99], [6.214, 6.551, 4.191], [0.47, 3.728, 5.744], [0.271, 0.258, 4.796], [2.556, 9.92, 2.344], [2.159, 6.676, 10.537], [3.902, 5.878, 6.082], [7.172, 1.285, 8.288], [9.82, 3.295, 1.619], [9.831, 0.031, 1.529], [3.252, 7.266, 3.371], [5.274, 9.52, 3.265], [4.943, 3.203, 8.064], [1.474, 2.152, 2.706], [1.228, 6.802, 5.608], [4.419, 5.46, 9.75], [0.366, 1.373, 7.307], [5.262, 9.901, 8.925], [8.428, 0.096, 6.368], [2.621, 1.758, 5.535], [8.254, 2.004, 10.635], [7.016, 7.244, 10.351], [9.679, 5.517, 4.304], [2.998, 4.14, 0.659], [5.825, 8.881, 6.027], [4.589, 1.781, 10.233], [2.633, 9.691, 5.46], [5.325, 0.706, 6.088], [9.705, 0.081, 9.004], [0.588, 5.554, 2.152], [4.273, 7.904, 0.682], [8.177, 9.316, 3.415], [9.24, 5.793, 6.937], [8.488, 2.913, 5.947], [9.788, 5.436, 10.307], [9.997, 8.071, 0.386], [2.277, 4.308, 8.073], [9.079, 8.421, 6.018], [9.854, 3.215, 8.483], [0.805, 9.653, 7.577], [8.434, 6.233, 1.869], [2.791, 0.795, 8.056], [5.408, 3.823, 4.981], [7.648, 9.032, 8.319], [6.324, 3.453, 0.67], [4.879, 5.348, 2.101], [7.265, 4.297, 8.969], [7.314, 1.345, 3.118], [4.438, 1.959, 2.759]], "Sn": [[6.408, 2.634, 9.595], [7.859, 2.599, 1.704], [0.94, 0.328, 9.105], [6.559, 10.407, 7.222], [9.052, 1.647, 7.494], [4.393, 5.714, 4.11]], "Zn": [[2.029, 5.043, 5.89], [0.877, 2.213, 4.566], [9.001, 4.998, 8.603], [4.048, 1.913, 6.948], [8.806, 0.068, 10.731], [7.823, 7.22, 6.858], [1.828, 4.022, 2.21], [7.03, 2.755, 4.563], [6.785, 5.619, 2.553], [6.202, 5.855, 9.296], [9.731, 8.986, 2.098], [6.87, 10.427, 2.388], [10.194, 7.2, 5.125], [4.489, 10.124, 4.998], [9.586, 9.429, 7.616], [1.363, 9.7, 3.836], [3.854, 2.752, 4.385], [1.925, 8.223, 6.693], [0.832, 3.227, 7.677], [1.372, 6.788, 3.506], [3.509, 3.582, 9.544], [10.041, 3.211, 10.446], [3.02, 0.874, 2.375], [2.745, 6.026, 8.7], [2.948, 8.411, 10.073], [4.6, 3.331, 1.479], [5.452, 4.629, 6.806], [0.434, 6.536, 0.409], [0.257, 1.381, 1.468], [9.304, 10.144, 4.755], [6.757, 8.348, 4.266], [4.735, 7.513, 6.961]]}}, "structure_relaxed_by_dft": {"cubic_cell_side_angstrom": 10.802, "positions_angstrom": {"Ga": [[1.594, 0.244, 6.277], [9.513, 4.431, 5.739], [3.799, 5.975, 0.605], [9.587, 4.955, 2.572], [6.593, 8.976, 9.923], [8.67, 6.815, 0.164], [3.907, 0.26, 9.449], [3.923, 8.64, 2.307]], "O": [[6.23, 6.336, 7.376], [3.197, 7.801, 8.112], [0.76, 1.854, 10.396], [0.107, 8.278, 3.487], [7.071, 10.081, 0.474], [7.769, 4.005, 3.135], [2.414, 10.219, 10.232], [2.759, 4.448, 3.974], [6.208, 6.534, 4.189], [0.461, 3.72, 5.732], [0.267, 0.26, 4.779], [2.543, 9.89, 2.315], [2.173, 6.664, 10.517], [3.888, 5.869, 6.076], [7.162, 1.275, 8.281], [9.811, 3.275, 1.627], [9.792, 0.033, 1.542], [3.256, 7.242, 3.346], [5.265, 9.51, 3.259], [4.938, 3.188, 8.052], [1.477, 2.135, 2.705], [1.226, 6.787, 5.592], [4.416, 5.434, 9.726], [0.352, 1.369, 7.295], [5.241, 9.886, 8.898], [8.401, 0.103, 6.347], [2.613, 1.764, 5.531], [8.233, 1.989, 10.619], [6.999, 7.217, 10.339], [9.65, 5.522, 4.302], [2.99, 4.12, 0.653], [5.816, 8.871, 6.012], [4.58, 1.777, 10.235], [2.634, 9.673, 5.443], [5.316, 0.72, 6.073], [9.683, 0.071, 8.998], [0.593, 5.54, 2.147], [4.311, 7.9, 0.658], [8.164, 9.287, 3.401], [9.226, 5.808, 6.939], [8.457, 2.916, 5.942], [9.78, 5.406, 10.303], [9.993, 8.074, 0.354], [2.282, 4.292, 8.05], [9.052, 8.42, 6.001], [9.829, 3.215, 8.466], [0.804, 9.622, 7.566], [8.432, 6.246, 1.871], [2.773, 0.802, 8.048], [5.38, 3.814, 4.973], [7.629, 9.005, 8.309], [6.321, 3.455, 0.672], [4.878, 5.333, 2.098], [7.253, 4.274, 8.938], [7.319, 1.338, 3.136], [4.444, 1.929, 2.739]], "Sn": [[6.397, 2.622, 9.583], [7.846, 2.589, 1.711], [0.93, 0.323, 9.096], [6.545, 10.391, 7.206], [9.031, 1.646, 7.477], [4.391, 5.695, 4.108]], "Zn": [[2.022, 5.024, 5.878], [0.855, 2.213, 4.555], [8.983, 4.999, 8.595], [4.029, 1.923, 6.934], [8.777, 0.044, 10.712], [7.802, 7.227, 6.858], [1.822, 4.004, 2.199], [6.999, 2.748, 4.564], [6.779, 5.624, 2.538], [6.196, 5.835, 9.277], [9.706, 8.957, 2.091], [6.851, 10.41, 2.392], [10.17, 7.209, 5.104], [4.48, 10.123, 4.979], [9.57, 9.399, 7.61], [1.362, 9.682, 3.819], [3.836, 2.733, 4.355], [1.931, 8.205, 6.673], [0.832, 3.219, 7.669], [1.378, 6.761, 3.504], [3.493, 3.556, 9.535], [10.023, 3.207, 10.428], [3.007, 0.869, 2.32], [2.754, 6.012, 8.671], [2.963, 8.397, 10.042], [4.592, 3.319, 1.473], [5.434, 4.617, 6.805], [0.449, 6.524, 0.409], [0.233, 1.391, 1.479], [9.278, 10.14, 4.735], [6.747, 8.333, 4.263], [4.731, 7.503, 6.936]]}}, "run_times": ["melt and quench on the learned potential PET-MAD-S 1.6 (with VASP's single points, to correct its pressure), 6 runs (98 to 102 atoms): 1,667 to 3,427 s each on 16 vCPUs (AMD EPYC, Intel Xeon).", "r²SCAN+rVV10 relaxation in VASP, 6 runs (98 to 102 atoms): 551 to 1,462 s each on 16 vCPUs (AMD EPYC, Intel Xeon).", "r²SCAN response to a field in VASP, 4 runs (98 to 102 atoms): 1,282 to 3,453 s each on 16 vCPUs (AMD EPYC, Intel Xeon).", "r²SCAN+rVV10 force constants in VASP, 4 runs (98 to 102 atoms): 1,578 to 4,643 s each on 16 vCPUs (AMD EPYC, Intel Xeon).", "r²SCAN+rVV10 elastic constants in VASP, 6 runs (98 to 102 atoms): 2,379 to 9,106 s each on 16 vCPUs (AMD EPYC, Intel Xeon).", "HSE06 levels in VASP, 4 runs (98 to 102 atoms): 245 to 520 s each on 16 vCPUs (AMD EPYC, Intel Xeon).", "r²SCAN optical spectrum in VASP, 4 runs (98 to 102 atoms): 1,079 to 2,536 s each on 16 vCPUs (AMD EPYC, Intel Xeon)."]}